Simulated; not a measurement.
{"material": "amorphous Zr₅₈Hf₃₀La₁₂ oxynitride with 27% N", "family": "amorphous high-κ oxides", "design": {"base": "Zr", "second": "Hf", "second_percent": 30, "third": "La", "third_percent": 12, "fourth": null, "fourth_percent": 0, "nitrogen": 27}, "nominal_atomic_percent": {"Hf": 11.07, "La": 4.43, "N": 17.03, "O": 46.06, "Zr": 21.41}, "method": "One cell of this glass, which learned potentials quenched from the melt and DFT then relaxed. One cell's values scatter about the glass's. Springs kept the hot anions from pairing. So fast a quench leaves more disorder than a real glass has, and the composition may really crystallise or unmix. VASP then calculated the cells in r²SCAN+rVV10 at one k-point, without spin. A cell counts as relaxed if no force is over 0.15 eV/Å. A learned potential proposes how the ions follow a strain or a field, and directions in which it slides are pinned. That can leave one cell's modulus a fifth too high. The moduli are Voigt's averages, an upper bound. Neighbours are counted within 1.32 times the cation's usual distance to its three nearest anions, and their means are over the cations. The mean bond length averages each kind of bond's median. The formation energy is from the elements' crystals and molecules, whose runs had their own cutoff and k-meshes, with no correction. The electrons' responses are plain r²SCAN's. The spectrum is of independent electrons on a finer mesh, with the empty bands raised by HSE06's shift. Tauc's line is fitted where α is 30,000 to 200,000 per cm, and no gap is given where it ends well below the cells' lowest transitions. The index is at 633 nm, from ε∞ in a finite field, with that spectrum's dispersion.", "check_against_measurements": {"summary": "Against measurements on dense films and bulk glasses of oxides and oxynitrides, this method's mean error, and its root-mean-square error in a change, were: density 1% low and 5% (45 cases); Young's modulus 18% low and 21% (29 cases); index 1% high and 3% (34 cases); dielectric constant κ 3% low and 37% (76 cases); Tauc gap 13% low and 23% (31 cases, and 1 with no value). Over amorphous materials of all sorts, they were 1% high and 2% for 50 bond lengths, and 1% high and 13% for 53 coordination numbers. No formation energy or thermal conductivity was compared.", "properties": {"density": {"bar": "met", "least_change_taken_as_resolved": "12%"}, "Young's modulus": {"bar": "missed, with an error in a change of 21% (23% among films), against a bar of 11% and 64% for predicting no change", "least_change_taken_as_resolved": "26%"}, "refractive index": {"bar": "missed, with an error in a change of 4.1% among films, against a bar of 3.5% and 19% for predicting no change", "least_change_taken_as_resolved": "7%"}, "dielectric constant κ": {"bar": "missed, with an error in a change of 37% (45% among films), against a bar of 15% and 90% for predicting no change", "least_change_taken_as_resolved": "57%"}, "Tauc gap": {"bar": "missed, with an error in a change of 23%, against a bar of 9% and 39% for predicting no change", "least_change_taken_as_resolved": "26%"}, "mean bond length": {"bar": "missed, with an error in a change of 2.7% among films, against a bar of 2% and 22% for predicting no change", "least_change_taken_as_resolved": "4%"}, "mean coordination number": {"bar": "missed, with an error in a change of 13% (15% among films), against a bar of 10% and 69% for predicting no change", "least_change_taken_as_resolved": "17%"}}}, "known_limit": "In the comparison with measurements, five of nine films with much La or Zr had a calculated κ of 1.6 to 1.8 times the measured one, though two of LaLuO₃ had a third too little. So a rise in κ that comes from adding either may not be real.", "atoms_in_the_cell": {"Hf": 11, "La": 4, "N": 16, "O": 46, "Zr": 21}, "density_g_per_cm3": 6.922, "youngs_modulus_gpa": 153.868, "mean_coordination": 6.278, "mean_bond_length_angstrom": 2.191, "formation_energy_ev_per_atom": -3.146, "bulk_modulus_gpa": 147.518, "shear_modulus_gpa": 58.013, "failures": [], "structure_from_the_learned_potential": {"cubic_cell_side_angstrom": 10.921, "positions_angstrom": {"Hf": [[7.72, 8.282, 8.652], [0.978, 10.632, 0.693], [6.105, 4.973, 9.686], [9.193, 10.703, 9.564], [9.888, 8.175, 0.481], [2.907, 4.546, 2.395], [7.387, 1.667, 8.065], [1.091, 7.377, 2.829], [2.259, 10.15, 8.89], [9.443, 10.851, 5.666], [8.727, 3.259, 5.446]], "La": [[5.796, 1.179, 4.601], [8.08, 10.671, 2.219], [4.042, 2.014, 10.881], [6.33, 7.382, 1.124]], "N": [[3.397, 0.187, 4.201], [1.6, 3.359, 3.665], [7.301, 10.49, 8.631], [2.073, 6.239, 1.252], [6.072, 8.185, 7.395], [3.023, 0.068, 7.065], [1.523, 2.981, 6.869], [9.94, 4.518, 4.305], [1.473, 8.856, 10.401], [0.181, 5.787, 7.044], [5.488, 8.38, 3.559], [0.335, 3.936, 9.32], [0.878, 0.659, 9.69], [9.663, 1.653, 4.48], [6.094, 3.484, 0.286], [4.212, 2.781, 2.5]], "O": [[4.659, 6.039, 10.705], [5.424, 1.373, 7.832], [8.147, 5.108, 6.521], [2.809, 5.416, 6.482], [6.925, 6.816, 9.774], [7.517, 5.24, 1.928], [2.657, 8.528, 3.443], [7.939, 6.96, 4.532], [5.383, 6.327, 5.626], [9.917, 8.885, 9.227], [7.884, 10.219, 4.422], [0.302, 8.972, 1.89], [4.929, 5.338, 8.034], [7.652, 1.51, 6.133], [5.817, 0.08, 2.367], [8.703, 8.773, 6.397], [10.47, 6.387, 1.705], [9.826, 10.526, 0.576], [8.265, 4.678, 9.982], [0.623, 1.139, 2.213], [2.905, 0.239, 1.369], [5.65, 10.284, 5.946], [8.534, 7.964, 2.02], [10.049, 3.725, 1.284], [3.87, 8.625, 8.802], [10.694, 7.132, 4.343], [9.761, 0.514, 7.66], [8.558, 1.767, 9.914], [1.307, 8.944, 7.437], [3.972, 0.105, 9.605], [3.399, 3.135, 8.887], [4.76, 5.491, 2.792], [9.129, 6.914, 8.047], [0.325, 10.234, 5.18], [2.289, 6.518, 8.972], [4.316, 8.595, 0.919], [7.983, 8.992, 10.71], [6.684, 3.611, 8.11], [4.651, 3.05, 5.841], [3.417, 8.112, 5.855], [2.123, 3.611, 0.761], [10.534, 6.484, 10.172], [9.388, 3.047, 7.454], [2.256, 5.905, 3.92], [6.873, 3.661, 4.54], [7.694, 2.28, 2.192]], "Zr": [[10.6, 2.779, 3.077], [9.529, 4.89, 8.407], [2.257, 9.835, 5.533], [6.729, 8.63, 5.366], [2.548, 1.542, 3.005], [0.425, 7.528, 8.51], [2.121, 4.6, 8.241], [0.524, 4.924, 0.349], [8.192, 3.168, 0.406], [4.135, 7.025, 4.185], [1.194, 4.738, 5.356], [3.505, 2.037, 7.159], [6.028, 3.787, 2.425], [0.218, 2.098, 8.247], [3.065, 7.421, 10.759], [8.967, 6.052, 3.037], [4.22, 9.793, 2.584], [5.983, 4.532, 6.357], [5.238, 10.193, 7.991], [4.189, 7.138, 7.444], [9.409, 6.813, 5.959]]}}, "structure_relaxed_by_dft": {"cubic_cell_side_angstrom": 10.898, "positions_angstrom": {"Hf": [[7.732, 8.215, 8.805], [0.936, 10.592, 0.76], [6.048, 4.9, 9.647], [9.438, 10.799, 9.525], [9.835, 8.108, 0.532], [2.972, 4.569, 2.374], [7.451, 1.641, 8.024], [1.087, 7.334, 2.829], [2.161, 10.19, 8.811], [9.381, 10.792, 5.577], [8.736, 3.236, 5.473]], "La": [[5.782, 1.151, 4.7], [7.871, 10.46, 2.107], [4.033, 2.059, 0.026], [6.278, 7.227, 1.203]], "N": [[3.358, 0.226, 4.294], [1.612, 3.418, 3.607], [7.347, 10.471, 8.685], [2.067, 6.222, 1.232], [6.113, 8.14, 7.485], [2.037, 0.542, 7.063], [1.667, 3.233, 6.748], [9.913, 4.497, 4.32], [1.43, 8.86, 10.335], [0.201, 5.815, 7.059], [5.485, 8.361, 3.501], [0.469, 3.888, 9.243], [0.662, 0.621, 9.697], [9.838, 1.672, 4.603], [6.057, 3.446, 0.321], [4.224, 2.779, 2.536]], "O": [[4.601, 6.002, 10.674], [5.533, 1.251, 7.444], [8.154, 5.046, 6.577], [2.83, 5.685, 6.401], [6.912, 6.687, 9.801], [7.565, 5.146, 1.914], [2.642, 8.513, 3.405], [7.906, 6.861, 4.548], [5.412, 6.449, 5.648], [9.801, 8.839, 9.31], [7.809, 10.205, 4.364], [0.326, 8.925, 1.879], [4.883, 5.371, 8.001], [7.754, 1.429, 6.083], [5.698, 0.164, 2.354], [8.684, 8.724, 6.33], [10.465, 6.352, 1.684], [9.76, 10.413, 0.607], [8.218, 4.557, 9.89], [0.634, 1.148, 2.218], [2.893, 0.243, 1.355], [5.604, 10.142, 5.935], [8.553, 7.916, 2.137], [10.064, 3.677, 1.237], [3.847, 8.792, 8.768], [10.711, 7.004, 4.361], [9.776, 0.48, 7.562], [8.493, 1.716, 9.926], [1.325, 8.898, 7.406], [3.845, 0.454, 9.105], [3.484, 3.194, 8.885], [4.816, 5.489, 2.822], [9.119, 6.891, 8.059], [0.207, 9.995, 4.967], [2.337, 6.597, 8.916], [4.332, 8.614, 0.885], [7.835, 8.779, 10.865], [6.594, 3.514, 8.065], [4.591, 3.133, 5.906], [3.466, 8.307, 5.854], [2.229, 3.587, 0.725], [10.524, 6.39, 10.128], [9.444, 2.984, 7.454], [2.317, 5.92, 3.86], [6.863, 3.608, 4.579], [7.721, 2.245, 2.232]], "Zr": [[10.593, 2.787, 3.104], [9.591, 4.849, 8.424], [2.071, 9.924, 5.553], [6.731, 8.52, 5.39], [2.555, 1.575, 3.037], [0.401, 7.526, 8.524], [2.208, 4.649, 8.168], [0.576, 4.83, 0.307], [8.178, 3.138, 0.438], [4.083, 7.055, 4.244], [1.239, 4.821, 5.344], [3.561, 1.965, 7.288], [6.066, 3.735, 2.496], [0.393, 1.997, 7.969], [3.05, 7.426, 10.747], [8.986, 6.011, 3.055], [4.193, 9.759, 2.589], [5.938, 4.561, 6.352], [5.415, 10.121, 7.991], [4.119, 7.211, 7.442], [9.381, 6.758, 5.978]]}}, "run_times": ["melt and quench on the learned potential PET-MAD-S 1.6 (with VASP's single points, to correct its pressure), 6 runs (98 to 103 atoms): 6,703 to 8,999 s each on 4 vCPUs (AMD EPYC).", "r²SCAN+rVV10 relaxation in VASP, 6 runs (98 to 103 atoms): 586 to 2,304 s each on 16 vCPUs (AMD EPYC, Intel Xeon).", "r²SCAN response to a field in VASP, 4 runs (100 to 103 atoms): 1,865 to 3,655 s each on 16 vCPUs (AMD EPYC).", "r²SCAN+rVV10 force constants in VASP, 4 runs (100 to 103 atoms): 619 to 1,743 s each on 16 vCPUs (AMD EPYC).", "r²SCAN+rVV10 elastic constants in VASP, 6 runs (98 to 103 atoms): 956 to 1,695 s each on 16 vCPUs (AMD EPYC, Intel Xeon).", "HSE06 levels in VASP, 4 runs (100 to 103 atoms): 235 to 363 s each on 16 vCPUs (AMD EPYC, Intel Xeon).", "r²SCAN optical spectrum in VASP, 4 runs (100 to 103 atoms): 537 to 1,299 s each on 16 vCPUs (AMD EPYC)."]}